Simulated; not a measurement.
{"formula": "Fe2TiGa", "space_group": "Fm-3m", "property": "orbital make-up of the electronic states", "method": {"name": "r²SCAN, with Löwdin's projections of the states", "program": "our DFT code", "known_error": "In our tests on 61 crystals, our DFT code and VASP agreed within 0.05 eV on a centre and 1 point on a share nine times in ten, but another choice of orbitals often changes a share by 10 to 60% of itself, and typically moves a centre by 0.1 eV, or by 0.3 for an early metal's d and 0.7 for a metal's p."}, "notes": ["Our DFT code projects the states on free atoms' orbitals, made orthogonal by Löwdin's method, and our own script averages over energy, so counts and shares are approximate.", "A shell's centre is the mean energy of the middle 80% of its filled states, over all its element's atoms, and its marks are the means around their 10% and 90% points. Its count includes its share of the bonds, so a formally empty shell has one too.", "Energies are from the Fermi level, and states are counted down to −12 eV, or −17 for Ti 3d, Ga 4s and Ga 4p. A shell may have gaps between its marks, so its centre is a mean and needn't be a level. Weight in a distant band can pull a mark far out, and the centre too.", "Densities of states are of both spins, and are converged to about 5%, except beside narrow peaks and in dips. Those at the Fermi level are averaged over about 0.1 eV, so beside a steep edge they take in its tail.", "The rest of the states lies in shells that aren't named, such as most elements' outer s, or in no orbital, as between the atoms. Most metals' empty p shells aren't projected on, so their neighbours' counts and shares take in part of that weight.", "The remaining notes are on the crystal's structure and ground state.", "r²SCAN puts the magnetic metals Cr, Fe and Co too low in energy beside many of their compounds, so one that has been made can seem unstable, most of all where that element is among its competing phases.", "r²SCAN can give a metal moments that are too large, or that the real one lacks, and can choose the wrong order."], "caution": "The crystal's structure or ground state is in some doubt; see the notes after the results.", "structure": {"cell": {"a": 5.962}, "sites": [["Fe", "8c", 0.25, 0.25, 0.25], ["Ti", "4a", 0, 0, 0], ["Ga", "4b", 0.5, 0.5, 0.5]], "relaxed_in": "r²SCAN", "starting_structure": "a measured one from the Crystallography Open Database"}, "values": {"filled_shells": {"Fe 3d": {"electrons_per_atom": 6.7, "centre_eV": -2.65, "lower_mark_eV": -4.2, "upper_mark_eV": -0.7}, "Ti 3d": {"electrons_per_atom": 3.0, "centre_eV": -2.0, "lower_mark_eV": -4.7, "upper_mark_eV": -0.7}, "Ga 4s": {"electrons_per_atom": 1.2, "centre_eV": -7.55, "lower_mark_eV": -9.0, "upper_mark_eV": -3.4}, "Ga 4p": {"electrons_per_atom": 2.9, "centre_eV": -3.35, "lower_mark_eV": -5.6, "upper_mark_eV": -0.8}}, "states_at_the_fermi_level_per_eV_per_atom": 1.41, "mean_states_per_eV_per_atom_in_ranges_from_the_fermi_level": {"−1.5 to 0 eV": 0.95, "−0.3 to 0 eV": 0.83, "0 to 0.3 eV": 1.09, "0 to 1.5 eV": 0.58}, "shares_at_the_fermi_level_percent": {"Fe 3d": 79, "Ti 3d": 8, "Ga 4p": 5, "Ga 4s": 1, "the rest": 7}, "states_at_the_fermi_level_per_eV_per_atom_of_its_element": {"Fe 3d": 2.24, "Ti 3d": 0.44, "Ga 4s": 0.042, "Ga 4p": 0.31}}, "ground_state": {"method": "r²SCAN", "program": "our DFT code", "energy_above_hull_meV_per_atom": 103, "magnetic_order": "ferrimagnetic"}, "notes_on_the_results": {"notes": ["Within 1.5 eV of the Fermi level the density of states, per eV and atom and averaged over about 0.1 eV, is highest (1.42) at −1.40 eV. It stays above half of that from −1.63 to −0.58 eV. Within 1.5 eV of the Fermi level it is lowest (0.14) at +1.20 eV.", "The remaining notes are on the crystal's structure and ground state.", "Its volume ends 6% larger than in the measured structure from which it began, which is beyond the usual error."]}, "run_times": {"this_property": ["Our DFT code, r²SCAN single point with density of states (4 atoms, 10×10×10 k-mesh, 19×19×19 k-mesh for the density of states, spin-polarised): 12 s on 4 vCPUs (AMD EPYC)."]}}